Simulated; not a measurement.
{"property": "migration barrier, by several methods", "host": "ZnS", "host_structure": "zinc-blende", "defect": "interstitial K", "charge": 1, "unpaired_electrons": 0, "definition": "The highest point of the lowest path that was found on which the guest can travel without end in at least one direction, counted from the defect's lowest form (a form is a relaxed local minimum), at a fixed charge and spin. As for diffusion in equilibrium, the path needn't pass through that form, though a guest that starts there has to get out of it first. The guest may take a host atom's site while that atom stays beside it (within 3.3 Å for the lowest form, unless the path has a lower one, and about 4.7 Å on the way, or 0.3 Å more in the larger cell). It leaves out the energy to form the defect, and any trapping at others. That path is r²SCAN's, for travel in all three dimensions. Only this charge was tried. It needn't be the stable one at a given Fermi level.", "in_every_method": "The structures are r²SCAN's, in fixed supercells on the host's r²SCAN lattice, and the other methods' values are at those. A method shares the doubts of those that it builds on. There is no zero-point, thermal or spin–orbit term, and the two functionals have no added dispersion term. The values are for supercells with no spin polarisation, and a state with opposite moments on two parts of the defect can be lower. A charged cell has a uniform background, and no correction, which would nearly cancel in a barrier.", "check_against_measurements": "Only the two functionals were set against measurements of anything like this defect. The search can miss a lower form or path, which no later method would mend, and a measured barrier can include trapping or be along a harder direction.", "methods": [{"method": "r²SCAN", "program": "dft", "how": "Plane-wave PAW DFT, on the host's r²SCAN lattice, with the supercell fixed and all atoms free. Forms were relaxed from many starts and joined by climbing-image elastic bands, in r²SCAN at 420 eV, in 64 sites with 2×2×2 k-points. The search then went on from its low forms and hops in 216 sites with one mean-value k-point. In all it took 83 relaxations and 73 bands in r²SCAN. r²SCAN's barrier is from single points on the deciding structures, at 520 eV with 2×2×2 k-points. Those runs were made earlier, and aren't among the times below.", "known_error": "It missed 10 loosely measured barriers of interstitials, most in nitrides, by 0.43 eV on average (at worst 1.15 too low).", "doubts": ["Some of these results are doubtful; see the notes after them."], "barrier_eV": 0.28, "notes_on_the_results": {"doubts": ["The lowest form's or the saddle's largest moves, in the smaller cell and then in HSE06, add up to over 0.8 Å, so HSE06's value is less sure. That was in the earlier runs, in which HSE06 also relaxed the structures."]}}, {"method": "HSE06", "program": "dft", "how": "r²SCAN's value, plus the change from r²SCAN to HSE06 in self-consistent single points, in 64 sites at 520 eV with 2×2×2 k-points.", "known_error": "With its own structures it did about as well as r²SCAN on those.", "barrier_eV": 0.26}, {"method": "RPA+ on r²SCAN's orbitals", "program": "dft", "how": "r²SCAN's value, plus the change from r²SCAN to exact exchange with random-phase correlation and a local short-range correction, evaluated once on r²SCAN's orbitals. That is for the whole cell of 64 sites at 500 eV, without the cores' correlation, at the one k-point (½, ½, 0).", "known_error": "It wasn't checked on this sort of defect, and was no nearer than r²SCAN to other guests' measured barriers. Another k-point moved its change by up to 0.24 eV in a test with a small gap, and by 0.03 or less in four others.", "barrier_eV": 0.29, "each_run_with_its_scf": ["15.0 minutes on 32 vCPUs, with 18 GiB", "14.3 minutes on 32 vCPUs, with 18 GiB"]}, {"method": "RPA+ on HSE06's orbitals", "program": "dft", "how": "HSE06's value, plus the change from HSE06 to exact exchange with random-phase correlation and a local short-range correction, evaluated once on HSE06's orbitals. That is for the whole cell of 64 sites at 500 eV, without the cores' correlation, at the one k-point (½, ½, 0).", "known_error": "It wasn't checked on this sort of defect, and was no nearer than r²SCAN to other guests' measured barriers. Other k-points moved its change by up to 0.05 eV in five hops in Si and Ge.", "barrier_eV": 0.29, "each_run_with_its_scf": ["19.2 minutes on 32 vCPUs, with 24 GiB", "17.8 minutes on 32 vCPUs, with 24 GiB"]}, {"method": "CCSD(T) embedded in RPA+", "program": "dft", "how": "The value in RPA+ on HSE06's orbitals, plus the change when coupled cluster with singles, doubles and perturbative triples replaces it for a region around the defect, in the same cell and at the same k-point. It keeps about 8 to 11 virtual natural orbitals for each occupied one, with an MP2 correction for more. The rest of the crystal stays in RPA+.", "known_error": "It wasn't checked on this sort of defect, and was no nearer than r²SCAN to other guests' measured barriers. A larger region or more virtual orbitals moved it by up to 0.03 eV in five simple closed-shell hops.", "why_null": "It wasn't run, since a region of whole shells, with all the nearest neighbours of the atoms that change, would have over about 48 occupied orbitals, the limit that was set for these machines' memory.", "barrier_eV": null}], "structures": {"about": "r²SCAN's places in the smaller cell, in Å, of the atoms near the change, at the minimum and then at the saddle, where like atoms are paired by nearness. The saddle needn't lie beside the minimum, so the arrows needn't show a single hop, and an atom's periodic image may be nearer to the guest than the place that is shown.", "unit_cell_ang": [[5.389, 0.0, 0.0], [0.0, 5.389, 0.0], [0.0, 0.0, 5.389]], "supercell_ang": [[0.0, -10.778, 0.0], [-10.778, 0.0, 0.0], [0.0, 0.0, -10.778]], "atoms": ["K 0.00 0.00 0.00 → 0.48 0.93 1.76", "S 0.00 0.00 2.78 → -0.68 -0.72 3.42", "Zn 1.53 1.54 1.51 → 2.27 2.34 0.36", "S 2.80 2.80 2.80 → 2.75 2.76 2.63", "Zn 1.37 -1.37 4.07 → 1.32 -1.49 4.18", "Zn -1.52 -1.52 1.54 → -1.52 -1.55 1.44", "Zn -1.37 1.37 4.07 → -1.51 1.26 4.24", "S 2.78 0.00 0.00 → 2.75 0.07 -0.06", "S 0.00 2.78 0.00 → 0.04 2.91 -0.21", "Zn 1.53 -1.54 -1.52 → 1.33 -1.32 -1.37", "Zn -1.53 1.52 -1.54 → -1.32 1.35 -1.41", "S -2.78 0.00 0.00 → -2.61 0.01 0.03", "S 0.00 0.00 -2.78 → 0.01 0.00 -2.73", "S 0.00 -2.78 0.00 → 0.00 -2.66 0.03", "Zn 4.08 4.08 1.33 → 4.16 4.14 1.36", "Zn 4.07 1.37 -1.37 → 4.16 1.34 -1.45", "Zn 1.37 4.07 -1.37 → 1.41 4.24 -1.55", "S 0.00 -2.71 5.39 → 0.00 -2.85 5.54", "S 2.70 2.70 -2.70 → 2.73 2.71 -2.72", "S 2.71 5.39 0.00 → 2.73 5.41 -0.01", "S -2.71 0.00 5.39 → -2.87 -0.04 5.57", "S -2.80 -2.80 2.80 → -2.87 -2.87 2.74", "S 5.39 2.71 0.00 → 5.41 2.70 0.00"]}, "run_times": ["r²SCAN single point, in the DFT code, 2 runs (65 atoms): 18 to 22 s each on 16 vCPUs (AMD EPYC).", "HSE06 single point, in the DFT code, 2 runs (65 atoms): 109 to 114 s each on 16 vCPUs (AMD EPYC).", "RPA+ single point on r²SCAN's orbitals, in the DFT code, 2 runs (65 atoms): 857 to 900 s each on 32 vCPUs (AMD EPYC).", "RPA+ single point on HSE06's orbitals, in the DFT code, 2 runs (65 atoms): 1,068 to 1,154 s each on 32 vCPUs (AMD EPYC)."]}